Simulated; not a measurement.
{"formula": "Ca2Pd6B", "space_group": "P4/mmm", "property": "plasma frequency and Fermi velocity", "method": {"name": "r²SCAN", "program": "The DFT code and BoltzTraP2 26.3.1", "known_error": "In our tests on 28 metals, its plasma frequencies missed the measured ones by 13% in the median and were mostly too high, most of all in the magnets Fe and FeSn, at 1.7 and 2.6 times the measured."}, "notes": ["BoltzTraP2 interpolated the bands from 147 irreducible k-points. The sums over the Fermi surface are at 300 K, without spin–orbit coupling. The plasma frequency is Drude's, unscreened. All electrons are taken to have one mean free path λ, which isn't calculated. Correlations that make electrons heavier are left out."], "values": {"plasma_frequency_eV": 3.44, "rms_fermi_velocity_1e5_m_per_s": 6.0, "resistivity_times_mean_free_path_1e-16_ohm_m2": 26.3, "lowest_plasma_frequency_eV": 3.4, "highest_plasma_frequency_eV": 3.52, "resistivity_times_mean_free_path_along_best_axis_1e-16_ohm_m2": 23.1, "resistivity_times_mean_free_path_along_worst_axis_1e-16_ohm_m2": 28.3}, "structure": {"cell": {"a": 4.256, "c": 7.994}, "sites": [["Ca", "2g", 0, 0, 0.2598], ["Pd", "2e", 0, 0.5, 0.5], ["Pd", "2f", 0, 0.5, 0], ["Pd", "2h", 0.5, 0.5, 0.2604], ["B", "1c", 0.5, 0.5, 0]], "relaxed_in": "r²SCAN", "starting_structure": "a calculated one, made by putting other elements into a structure from the Materials Project or the Crystallography Open Database and relaxing it with the learned potential PET-OMat"}, "ground_state": {"method": "r²SCAN", "program": "dft", "energy_above_hull_meV_per_atom": 64, "magnetic_order": "none"}, "notes_on_the_results": {"notes": ["The plasma frequency is 3.40 eV in the ab plane and 3.52 along c, with a root mean square of 3.44. On their own k-mesh, these sums have 0.20 states per eV and atom at the Fermi level.", "The resistivity times λ is 28.3 × 10⁻¹⁶ Ω m² in the ab plane and 23.1 along c, with a harmonic mean of 26.3.", "The remaining notes are on the crystal's structure and ground state.", "The crystal lies 64 meV per atom above another structure of this formula, one from Alexandria in space group Fm-3m."]}, "run_times": {"this_property": ["r²SCAN single point with band energies, 2 runs (9 atoms, 294 k-points): 20 s (bands at 60 k-points) and 23 s (bands at 147 k-points) on 4 vCPUs (Intel Xeon).", "r²SCAN single point with band energies (9 atoms, 294 k-points, bands at 320 k-points): 19 s on 16 vCPUs (Intel Xeon).", "BoltzTraP2, band interpolation and Boltzmann transport, 2 runs (9 atoms, 4 bands): 3 s (60 irreducible k-points) and 3 s (147 irreducible k-points) on 4 vCPUs (AMD EPYC).", "Together these used 8.3 vCPU-minutes."]}}